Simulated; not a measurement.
{"formula": "Na8Mn4O11", "space_group": "P1", "property": "electric field gradients and quadrupole couplings", "method": {"name": "r²SCAN+U (U = 1.7 eV on Mn)", "program": "dft", "known_error": "In our tests on 74 crystals, none a known magnet or with a U, 83 quadrupole couplings lay typically 10% from the measured ones, but small ones can be far off, and in four salts with nearly degenerate d orbitals Fe's Mössbauer splittings were mostly 1.6 to 3 times too large."}, "notes": ["The gradients are for atoms at rest. Vzz is the tensor's principal value of largest size. A coupling is the size of eQVzz/h, for the isotope's tabulated quadrupole moment Q (Stone, IAEA, INDC(NDS)-0833, 2021). A site's number counts its element's sites in the structure's order.", "The gradients are those of the magnetic state, whose order, uneven filling of the orbitals or slight distortion can give a site a gradient or an asymmetry that the structure's symmetry forbids. Where it makes a site's atoms differ, the largest is given. An NQR line leaves out the hyperfine field of that order, which would split it.", "The remaining notes are on the crystal's structure and ground state.", "In our tests on oxides, the gap in r²SCAN with a U missed measured ones by 0.5 eV on average, and was about as often too wide as too narrow.", "r²SCAN+U can choose the wrong magnetic order, or give one to a crystal that really has none."], "caution": "Some of these results are doubtful; see the notes after them.", "values": {"sites": {"Na1": {"Vzz_1e21_V_per_m2": -2.32, "asymmetry": 0.87, "Vzz_axis": "at 42° to its shortest bond (to O)", "isotope": "23Na", "quadrupole_coupling_size_MHz": 5.83, "highest_NQR_line_MHz": 3.26}, "Na2": {"Vzz_1e21_V_per_m2": -2.44, "asymmetry": 0.45, "Vzz_axis": "towards a neighbouring O", "isotope": "23Na", "quadrupole_coupling_size_MHz": 6.13, "highest_NQR_line_MHz": 3.17}, "Na3": {"Vzz_1e21_V_per_m2": -2.5, "asymmetry": 0.29, "Vzz_axis": "at 17° to its shortest bond (to O)", "isotope": "23Na", "quadrupole_coupling_size_MHz": 6.29, "highest_NQR_line_MHz": 3.19}, "Na4": {"Vzz_1e21_V_per_m2": 1.94, "asymmetry": 0.38, "Vzz_axis": "at 27° to its shortest bond (to O)", "isotope": "23Na", "quadrupole_coupling_size_MHz": 4.88, "highest_NQR_line_MHz": 2.5}, "Na5": {"Vzz_1e21_V_per_m2": -1.72, "asymmetry": 0.79, "Vzz_axis": "at 28° to its shortest bond (to O)", "isotope": "23Na", "quadrupole_coupling_size_MHz": 4.32, "highest_NQR_line_MHz": 2.37}, "Na6": {"Vzz_1e21_V_per_m2": -1.63, "asymmetry": 0.28, "Vzz_axis": "at 37° to its shortest bond (to O)", "isotope": "23Na", "quadrupole_coupling_size_MHz": 4.11, "highest_NQR_line_MHz": 2.08}, "Na7": {"Vzz_1e21_V_per_m2": -2.52, "asymmetry": 0.52, "Vzz_axis": "towards a neighbouring O", "isotope": "23Na", "quadrupole_coupling_size_MHz": 6.35, "highest_NQR_line_MHz": 3.31}, "Na8": {"Vzz_1e21_V_per_m2": 1.61, "asymmetry": 0.8, "Vzz_axis": "at 67° to its shortest bond (to O)", "isotope": "23Na", "quadrupole_coupling_size_MHz": 4.06, "highest_NQR_line_MHz": 2.24}, "Mn1": {"Vzz_1e21_V_per_m2": 1.5, "asymmetry": 0.68, "isotope": "55Mn", "quadrupole_coupling_size_MHz": 11.9, "highest_NQR_line_MHz": 3.33}, "Mn2": {"Vzz_1e21_V_per_m2": 2.32, "asymmetry": 0.45, "isotope": "55Mn", "quadrupole_coupling_size_MHz": 18.5, "highest_NQR_line_MHz": 5.36}, "Mn3": {"Vzz_1e21_V_per_m2": 2.18, "asymmetry": 0.75, "isotope": "55Mn", "quadrupole_coupling_size_MHz": 17.4, "highest_NQR_line_MHz": 4.8}, "Mn4": {"Vzz_1e21_V_per_m2": 1.69, "asymmetry": 0.61, "isotope": "55Mn", "quadrupole_coupling_size_MHz": 13.5, "highest_NQR_line_MHz": 3.82}, "O1": {"Vzz_1e21_V_per_m2": -7.25, "asymmetry": 0.57, "isotope": "17O", "quadrupole_coupling_size_MHz": 4.48, "highest_NQR_line_MHz": 1.27}, "O2": {"Vzz_1e21_V_per_m2": -7.5, "asymmetry": 0.7, "isotope": "17O", "quadrupole_coupling_size_MHz": 4.64, "highest_NQR_line_MHz": 1.29}, "O3": {"Vzz_1e21_V_per_m2": 7.06, "asymmetry": 0.54, "isotope": "17O", "quadrupole_coupling_size_MHz": 4.37, "highest_NQR_line_MHz": 1.25}, "O4": {"Vzz_1e21_V_per_m2": 4.58, "asymmetry": 0.86, "isotope": "17O", "quadrupole_coupling_size_MHz": 2.83, "highest_NQR_line_MHz": 0.767}, "O5": {"Vzz_1e21_V_per_m2": -8.51, "asymmetry": 0.52, "isotope": "17O", "quadrupole_coupling_size_MHz": 5.27, "highest_NQR_line_MHz": 1.51}, "O6": {"Vzz_1e21_V_per_m2": -8.1, "asymmetry": 0.53, "isotope": "17O", "quadrupole_coupling_size_MHz": 5.02, "highest_NQR_line_MHz": 1.43}, "O7": {"Vzz_1e21_V_per_m2": -5.51, "asymmetry": 0.65, "isotope": "17O", "quadrupole_coupling_size_MHz": 3.41, "highest_NQR_line_MHz": 0.958}, "O8": {"Vzz_1e21_V_per_m2": -5.78, "asymmetry": 0.74, "isotope": "17O", "quadrupole_coupling_size_MHz": 3.58, "highest_NQR_line_MHz": 0.988}, "O9": {"Vzz_1e21_V_per_m2": -6.15, "asymmetry": 0.66, "isotope": "17O", "quadrupole_coupling_size_MHz": 3.81, "highest_NQR_line_MHz": 1.07}, "O10": {"Vzz_1e21_V_per_m2": -7.78, "asymmetry": 0.58, "isotope": "17O", "quadrupole_coupling_size_MHz": 4.81, "highest_NQR_line_MHz": 1.37}, "O11": {"Vzz_1e21_V_per_m2": -8.32, "asymmetry": 0.4, "isotope": "17O", "quadrupole_coupling_size_MHz": 5.15, "highest_NQR_line_MHz": 1.5}}}, "structure": {"cell": {"a": 5.295, "b": 5.629, "c": 9.129, "alpha": 72.16, "beta": 85.23, "gamma": 80.51}, "sites": [["Na", "1a", 0, 0, 0], ["Na", "1a", 0.0039, 0.4237, 0.6285], ["Na", "1a", 0.0096, 0.7215, 0.3127], ["Na", "1a", 0.2514, 0.466, 0.0566], ["Na", "1a", 0.4851, 0.8884, 0.1411], ["Na", "1a", 0.5229, 0.5583, 0.4778], ["Na", "1a", 0.5534, 0.1945, 0.8031], ["Na", "1a", 0.7613, 0.972, 0.5609], ["Mn", "1a", 0.2618, 0.1478, 0.3926], ["Mn", "1a", 0.2689, 0.8307, 0.7207], ["Mn", "1a", 0.7315, 0.6252, 0.9044], ["Mn", "1a", 0.755, 0.299, 0.2287], ["O", "1a", 0.0988, 0.1177, 0.2111], ["O", "1a", 0.1751, 0.8193, 0.5218], ["O", "1a", 0.3547, 0.1769, 0.5822], ["O", "1a", 0.3794, 0.845, 0.9097], ["O", "1a", 0.4115, 0.4482, 0.2774], ["O", "1a", 0.6024, 0.9987, 0.338], ["O", "1a", 0.6056, 0.6, 0.7179], ["O", "1a", 0.6643, 0.289, 0.027], ["O", "1a", 0.8417, 0.6204, 0.1019], ["O", "1a", 0.9131, 0.3277, 0.4078], ["O", "1a", 0.9167, 0.8992, 0.7916]], "relaxed_in": "r²SCAN+U (U = 1.7 eV on Mn)", "starting_structure": "a calculated one from the Open Quantum Materials Database"}, "ground_state": {"method": "r²SCAN+U", "program": "dft", "energy_above_hull_meV_per_atom": 20, "magnetic_order": "ferrimagnetic"}, "notes_on_the_results": {"notes": ["Where the asymmetry is near 1, Vzz's sign and axis say little.", "The remaining notes are on the crystal's structure and ground state.", "Its opposed Mn moments are equal, as in an antiferromagnet, and it counts as ferrimagnetic only because no symmetry relates their sites.", "The electrons with a U may settle in several states, and this is the lowest that a search found in this cell."]}, "run_times": {"this_property": ["r²SCAN+U single point with electric field gradients (23 atoms, 168 k-points, spin-polarised): 68 s on 16 vCPUs (AMD EPYC)."]}}